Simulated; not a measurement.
{"formula": "CsAgCl2", "space_group": "Cmcm", "property": "point defect", "of": {"defect": "Cs vacancy"}, "method": {"name": "r²SCAN+rVV10 supercell at one k-point, searched from several starting structures in PBEsol, corrected for its size, and set against HSE06's band edges", "program": "VASP 6.6.1, with our DFT code for the band edges and the permittivity, and pydefect 0.10.1 for the correction", "known_error": "This sort of defect wasn't checked systematically, but donors' levels deeper than 0.1 eV were 0.4 eV from measured ones on average, and anion vacancies' 0.6 eV, and localised holes were up to 0.8 eV too deep; formation energies were 0.5 eV off for Schottky and Frenkel pairs, nearly all in halides, and a like calculation of neutral oxygen vacancies was 0.8 eV off."}, "notes": ["Charges from +1 to −1 were calculated, in a supercell of 48 atoms whose images lie 11.2 Å apart. There, at one mean-value k-point, away from Γ, VASP relaxed five defect structures with PBEsol, and then, with r²SCAN+rVV10, the best at each charge that the defect held. A relaxation stops, often at its first step in the second functional, once it is predicted to gain under 4 meV more in the first or 8 meV in the second, and that gain is counted. One that runs out of steps may have up to 50 meV left. The size correction (after Kumagai and Oba) uses a static permittivity of 6.0 to 9.3 by axis.", "The remaining notes are on the crystal's structure and ground state.", "r²SCAN+rVV10 puts Cu's and Ag's filled d levels too high, so such a compound's gap is typically 1 to 2 eV too narrow, and can close."], "caution": "Some of these results are doubtful; see the notes after them.", "structure": {"cell": {"a": 4.348, "b": 19.109, "c": 5.576}, "sites": [["Cs", "4c", 0, 0.0838, 0.25], ["Ag", "4c", 0, 0.3007, 0.25], ["Cl", "4c", 0, 0.4325, 0.25], ["Cl", "4c", 0, 0.724, 0.25]], "relaxed_in": "r²SCAN+rVV10", "starting_structure": "a measured one from the Crystallography Open Database"}, "values": {"host_band_gap_eV": 3.79, "stable_charges": [0, -1], "further_charges_may_be_stable": true, "transition_levels": [{"charges": "0/-1", "above_valence_band_eV": 0.93, "below_conduction_band_eV": 2.86, "kind": "hole localised at the defect"}], "formation_energy_with_fermi_level_at_valence_band_top_eV": {"0": 0.9, "-1": 1.83}, "formation_energy_with_fermi_level_in_mid_gap_eV": -0.07, "growth_for_these_energies": {"favours_the_defect": "most", "chemical_potentials_from_elements_at_0_K_eV": {"Cs": -3.53}, "in_equilibrium_with": ["Cl₂ gas at 1000 K and 1 bar", "solid AgCl from the Materials Project"]}, "opposite_growth": {"chemical_potentials_from_elements_at_0_K_eV": {"Cs": -3.29}, "in_equilibrium_with": ["elemental Ag", "solid CsCl from the Materials Project"], "adds_to_formation_energy_eV": 0.23}, "unpaired_electrons": {"0": 1, "-1": 0}, "capture_of_a_carrier": {"charge_before": 0, "captures": "electron", "zero_phonon_line_eV": 2.86, "relaxation_energy_eV": 0.73, "mean_phonon_energy_meV": 24, "huang_rhys_factor": 31.0, "classical_barrier_to_nonradiative_capture_eV": 1.54, "emission_peak_if_radiative_eV": 2.13, "emission_width_at_300_K_eV": 0.47}}, "ground_state": {"method": "r²SCAN+rVV10", "program": "our DFT code", "energy_above_hull_meV_per_atom": 0, "magnetic_order": "none"}, "notes_on_the_results": {"notes": ["Aligned by the mean electrostatic potential, HSE06's valence-band top lies 0.69 eV below r²SCAN+rVV10's, and its conduction-band bottom 0.35 eV above r²SCAN+rVV10's, whose gap is 2.76 eV with the supercell's settings. Unless it is said below, a deep level stays put while those edges move, so its depth changes by that edge's shift.", "At the level (0/−1) the hole is localised on a single Ag (one with 5 Cl neighbours). Its energy is taken from the orbital that it empties, in the distorted cell with that orbital filled, since r²SCAN would spread it out, and moves with the valence-band top from r²SCAN to HSE06. It isn't known whether the defect can turn positive, since no starting structure put a second hole into the first one's distortion.", "At a charge of −1, its 8 nearest Cl (at first 3.45 to 3.62 Å away) move about 0.1 Å outwards, and its 5 nearest Ag (at first 4.16 Å away) move about 0.05 Å inwards. At a charge of 0 the defect has the localised hole. 55% of its orbital is on one Ag, with 28% in all on three Cl nearby. The Ag's 5 bonds to Cl, of 2.51 to 2.89 Å, change by between −0.35 and +0.04 Å.", "At a charge of 0 the defect can capture an electron from the conduction-band bottom, which frees 2.86 eV. The atoms then move, by 5.1 amu^½ Å in mass-weighted distance, and give 0.73 eV to phonons, so the emission peaks at 2.13 eV. Of that relaxation, 0.26 eV is the correction for the cell's size, mostly for the ions' polarisation beyond it. The motion and its forces are only those within the cell. By the forces that set off that motion, the phonons' mean energy is 24 meV, and so the Huang–Rhys factor is 31. That makes the band 0.31 eV wide at half its height in the cold, and 0.47 eV at 300 K. The two states' parabolas cross 1.5 eV up, which is the classical barrier to capture without light. Any error in HSE06's gap passes into these energies. Stiff modes rule the phonons' mean energy, so the Huang–Rhys factor is a lower bound. In our tests in GaN, this method's emission peaks were 0.15 to 0.9 eV too low.", "By this method a hole also traps itself in the perfect crystal, by 0.44 eV, so no more than the rest of its depth binds it to the defect.", "Cl₂ is taken as no richer than at 1000 K and 1 bar, and all else is at 0 K. With the Fermi level less than 1.97 eV below the conduction-band bottom its energy is below zero, so it would form until it had pushed the Fermi level back.", "HSE06 often makes so wide a gap too narrow, by a few tenths of an eV or, in the widest, by over 2 eV, so levels may lie further from one edge or both than is given, and one just inside the true gap may be missed. The edges' error also passes into the formation energies of charged states, and of those with a shallow or localised carrier."]}, "run_times": {"this_property": ["Our DFT code, r²SCAN single point, 2 runs (8 atoms): 7 s (40 k-points) and 11 s (160 k-points) on 4 vCPUs (AMD EPYC).", "Our DFT code, r²SCAN single point with band energies, 4 runs (8 atoms, 40 k-points): from 6 s (bands at 10 k-points) to 14 s (bands at 76 k-points) on 4 vCPUs (AMD EPYC), summing to 37 s.", "Our DFT code, HSE06 single point with band energies (8 atoms, 48 k-points, bands at 1 k-point): 39 s on 16 vCPUs (Intel Xeon).", "Our DFT code, r²SCAN single point with band energies (8 atoms, 100 k-points, bands at 4 k-points): 12 s on 4 vCPUs (Intel Xeon).", "Our DFT code, r²SCAN DFPT Γ-point phonons, permittivity and Born charges with their ground state (8 atoms, 40 k-points, further k-points of its own for the field's response): 38 s on 16 vCPUs (Intel Xeon).", "pydefect, finite-size charge corrections, 13 runs: 2 to 4 s each on 4 vCPUs (AMD EPYC), summing to 33 s.", "Its runs, timed or not, include those on the perfect crystal, and any on an element, but not those behind its hull of competing phases."]}}